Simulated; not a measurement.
{"formula": "Zr6ZnGa2", "space_group": "P-62m", "property": "plasma frequency and Fermi velocity", "method": {"name": "r²SCAN", "program": "The DFT code and BoltzTraP2 26.3.1", "known_error": "In our tests on 28 metals, its plasma frequencies missed the measured ones by 13% in the median and were mostly too high, most of all in the magnets Fe and FeSn, at 1.7 and 2.6 times the measured."}, "notes": ["BoltzTraP2 interpolated the bands from 5833 irreducible k-points. The sums over the Fermi surface are at 300 K, without spin–orbit coupling. The plasma frequency is Drude's, unscreened. All electrons are taken to have one mean free path λ, which isn't calculated. Correlations that make electrons heavier are left out.", "These are the figures of the magnetic order that is given, and can change much with that order."], "caution": "The crystal's structure or ground state is in some doubt; see the notes after the results.", "structure": {"cell": {"a": 7.612, "c": 3.683}, "sites": [["Zr", "3f", 0.4029, 0, 0], ["Zr", "3g", 0.7348, 0, 0.5], ["Zn", "1a", 0, 0, 0], ["Ga", "2d", "1/3", "2/3", 0.5]], "relaxed_in": "r²SCAN", "starting_structure": "a calculated one from the Alexandria database"}, "values": {"plasma_frequency_eV": 2.26, "rms_fermi_velocity_1e5_m_per_s": 1.96, "resistivity_times_mean_free_path_1e-16_ohm_m2": 21.7, "lowest_plasma_frequency_eV": 1.79, "highest_plasma_frequency_eV": 2.99, "resistivity_times_mean_free_path_along_best_axis_1e-16_ohm_m2": 13.7, "resistivity_times_mean_free_path_along_worst_axis_1e-16_ohm_m2": 30.6}, "ground_state": {"method": "r²SCAN", "program": "dft", "energy_above_hull_meV_per_atom": 54, "magnetic_order": "antiferromagnetic"}, "notes_on_the_results": {"notes": ["The plasma frequency is 1.79 eV in the ab plane and 2.99 along c, with a root mean square of 2.26. On their own k-mesh, these sums have 1.04 states per eV and atom at the Fermi level.", "The resistivity times λ is 30.6 × 10⁻¹⁶ Ω m² in the ab plane and 13.7 along c, with a harmonic mean of 21.7.", "The remaining notes are on the crystal's structure and ground state.", "DFT often gives a metal weak moments that the real one lacks, so this one's may not be real."]}, "run_times": {"this_property": ["r²SCAN single point with band energies, 24 runs (18 atoms, 7×7×7 k-mesh, spin-polarised): from 87 s (bands at 52 k-points) to 4.7 min (bands at 510 k-points) on 16 vCPUs (AMD EPYC), summing to 84 min.", "BoltzTraP2, band interpolation and Boltzmann transport, 5 runs (18 atoms, 30 bands): from 5 s (52 irreducible k-points) to 38 s (2,041 irreducible k-points) on 4 vCPUs (AMD EPYC), summing to 62 s.", "BoltzTraP2, band interpolation and Boltzmann transport (18 atoms, 30 bands, 5,833 irreducible k-points): 2.6 min on 32 vCPUs (AMD EPYC).", "Together these used 24 vCPU-hours."]}}